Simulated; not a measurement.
{"formula": "ZnSb2O4", "space_group": "P4_2/mbc", "property": "band gap", "method": {"name": "HSE06, without phonons or spin–orbit coupling, but for the values that name the coupling", "program": "dft", "known_error": "In our tests on 31 oxides and halides of Zn, Cd, Ga, In, Ge, Sn or Sb, HSE06's gap was nearly always narrower than the measured one, by 0.55 eV on average."}, "notes": ["HSE06's band edges were sought on its k-mesh, at points where the ground state's bands lie at or near their edges, and where its own levels pointed to a narrower gap. So a place that symmetry doesn't fix is usually taken from those bands, and is only rough.", "The change that spin–orbit coupling makes to the gap is from HSE06 made self-consistent with it.", "Coordinates of k are in the reciprocal axes of the conventional cell."], "caution": "The crystal's structure or ground state is in some doubt; see the notes after the results.", "values": {"band_gap_eV": 3.63, "gap_type": "indirect", "valence_top_at": "M", "conduction_bottom_at": "Γ", "least_direct_gap_eV": 3.66, "least_direct_gap_at": "near k = (0.25, 0.25, 0)", "band_gap_with_spin_orbit_eV": 3.62, "gap_type_with_spin_orbit": "indirect, but nearly direct", "least_direct_gap_with_spin_orbit_eV": 3.65}, "structure": {"cell": {"a": 8.559, "c": 5.949}, "sites": [["Zn", "4d", 0, 0.5, 0.25], ["Sb", "8h", 0.1633, 0.1782, 0], ["O", "8g", 0.1806, 0.6806, 0.25], ["O", "8h", 0.138, 0.4043, 0]], "relaxed_in": "r²SCAN", "starting_structure": "a measured one from the Crystallography Open Database"}, "ground_state": {"method": "r²SCAN", "program": "dft", "energy_above_hull_meV_per_atom": 0, "band_gap_eV": 3.03, "band_gap_with_spin_orbit_eV": 3.02, "magnetic_order": "none"}, "notes_on_the_results": {"notes": ["The remaining notes are on the crystal's structure and ground state.", "Learned potentials relaxed some other structures of this formula and put them higher, and DFT didn't calculate them, so one may still be lower."]}, "run_times": {"this_property": ["HSE06 single point with band energies, 2 runs (28 atoms, bands at 2 k-points): 21 s (8 k-points) and 32 s (16 k-points) on 16 vCPUs (AMD EPYC).", "HSE06+SOC single point with band energies (28 atoms, 8 k-points, bands at 2 k-points): 60 s on 32 vCPUs (AMD EPYC).", "Together these used 46 vCPU-minutes."]}}